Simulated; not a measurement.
{"formula": "ScRuGa", "space_group": "P-62m", "property": "Mössbauer parameters", "of": {"nucleus": "99Ru"}, "method": {"name": "r²SCAN", "program": "dft", "known_error": "In our tests its isomer shifts missed 11 measured ones by 0.06 mm/s on average, of a range of 1.9."}, "notes": ["The parameters are for atoms at rest. Velocities are for the γ ray of 89.4 keV. The coupling is eQVzz, for the excited level's tabulated quadrupole moment Q of +231 mb (Stone, IAEA, INDC(NDS)-0833, 2021).", "The isomer shift is against Ru metal, from the density at the nucleus by a straight line that is fitted to the measured shifts of 11 sites. Four of those are complex ions, which we calculated in salts of our own choice. We haven't compared this nucleus's calculated couplings with measured ones."], "caution": "The crystal's structure or ground state is in some doubt; see the notes after the results.", "values": {"sites": {"Ru": {"isomer_shift_mm_per_s": -0.33, "quadrupole_coupling_mm_per_s": 0.36, "Vzz_1e21_V_per_m2": 4.61, "asymmetry": 0.2, "Vzz_axis": "along c"}}}, "structure": {"cell": {"a": 7.125, "c": 3.319}, "sites": [["Sc", "3f", 0.3815, 0, 0], ["Ru", "3g", 0.7339, 0, 0.5], ["Ga", "1a", 0, 0, 0], ["Ga", "2d", "1/3", "2/3", 0.5]], "relaxed_in": "r²SCAN", "starting_structure": "a guess, made by putting other elements into another crystal's structure, and relaxing or resizing it with learned potentials"}, "ground_state": {"method": "r²SCAN", "program": "dft", "energy_above_hull_meV_per_atom": 0, "magnetic_order": "none"}, "notes_on_the_results": {"notes": ["By Löwdin's projections, Ru's d orbitals hold 7.46 electrons, and dxy + dx²−y² − (dxz + dyz)/2 − dz² is +0.07, with z along the axis of Vzz. These counts move charge from anions to cations, so they compare only between sites with like neighbours, and to about 0.03 electron. A positive imbalance makes Vzz more positive, but uneven p orbitals, which aren't counted, often outweigh it.", "The remaining notes are on the crystal's structure and ground state.", "Learned potentials relaxed some other structures of this formula and put them higher, and DFT didn't calculate them, so one may still be lower."]}, "run_times": {"this_property": ["r²SCAN single point with electric field gradients (9 atoms, 3,600 k-points): 34 s on 16 vCPUs (Intel Xeon).", "r²SCAN single point with electric field gradients (9 atoms, 1,539 k-points): 70 s on 4 vCPUs (Intel Xeon).", "r²SCAN single point (9 atoms, 735 k-points): 54 s on 4 vCPUs (Intel Xeon).", "Together these used 17 vCPU-minutes."]}}